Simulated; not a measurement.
{"formula": "AgBi", "space_group": "P2_1/m", "property": "Bader charges", "method": {"name": "r²SCAN+rVV10, with Bader's analysis of the density", "program": "our DFT code", "known_error": "In our tests on over 100 crystals, our DFT code's and VASP's mean charges of an element differed by 0.01 e in the median, and by about 0.3 e at most, in perchlorates, where our DFT code's match a calculation with all the electrons."}, "notes": ["A Bader charge is not an oxidation state: in a salt it's usually smaller, and in an alloy it also counts how the atoms share the space.", "Our own script averages the atoms' charges, and gives any maximum of the density on a bond between two like atoms of a non-metal or metalloid to those atoms.", "Electrons between the atoms, as in an electride, count as an atom's unless the density has a maximum there.", "The values leave out spin–orbit coupling."], "structure": {"cell": {"a": 4.09, "b": 4.357, "c": 5.752, "beta": 110.48}, "sites": [["Ag", "2e", 0.0834, 0.25, 0.1683], ["Bi", "2e", 0.3605, 0.25, 0.7163]], "relaxed_in": "r²SCAN+rVV10", "starting_structure": "a calculated one from the Alexandria database"}, "values": {"mean_charges_e": {"Ag": -0.18, "Bi": 0.18}, "mean_basin_volumes_Å3": {"Ag": 20.0, "Bi": 28.0}}, "ground_state": {"method": "r²SCAN+rVV10", "program": "our DFT code", "energy_above_hull_meV_per_atom": 125, "magnetic_order": "none"}, "notes_on_the_results": {"notes": ["The remaining notes are on the crystal's structure and ground state.", "The crystal's structure is within 0.1 Å of space group Cmcm."]}, "run_times": {"this_property": ["Our DFT code, r²SCAN+rVV10 single point with Bader charges (4 atoms, 2,160 k-points): 23 s on 16 vCPUs (Intel Xeon)."]}}